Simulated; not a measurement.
{"formula": "K3SrNi2F9", "space_group": "P-3m1", "property": "band gap", "method": {"name": "HSE06, without phonons or spin–orbit coupling", "program": "dft", "known_error": "In our tests on 44 magnetic insulators of 3d metals, HSE06 missed the measured gap, mostly an edge of absorption, by 0.7 eV on average, and was usually too wide."}, "notes": ["Excitations within a partly filled d shell can absorb light far below this gap.", "The remaining notes are on the crystal's structure and ground state.", "r²SCAN+U can choose the wrong magnetic order, or give one to a crystal that really has none."], "values": {"band_gap_eV": 6.52, "gap_type": "indirect", "valence_top_at": "L", "conduction_bottom_at": "Γ", "least_direct_gap_eV": 6.55, "least_direct_gap_at": "L", "sizes_of_the_largest_moments_within_atomic_spheres_μB": {"Ni": 1.75}}, "structure": {"cell": {"a": 5.852, "c": 7.716}, "sites": [["K", "1a", 0, 0, 0], ["K", "2d", "1/3", "2/3", 0.2771], ["Sr", "1b", 0, 0, 0.5], ["Ni", "2d", "1/3", "2/3", 0.8483], ["F", "3e", 0.5, 0, 0], ["F", "6i", 0.1743, 0.8257, 0.7009]], "relaxed_in": "r²SCAN+U (U = 2.4 eV on Ni)", "starting_structure": "a calculated one from the Alexandria database"}, "ground_state": {"method": "r²SCAN+U", "program": "dft", "energy_above_hull_meV_per_atom": 58, "band_gap_eV": 5.44, "magnetic_order": "antiferromagnetic"}, "run_times": {"this_property": ["HSE06 single point with band energies (15 atoms, 36 k-points, bands at 4 k-points, spin-polarised): 50 s on 16 vCPUs (Intel Xeon)."]}}